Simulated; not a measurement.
{"formula": "Tl2Ag(CO3)2", "space_group": "C2/m", "property": "altermagnetism and spin splitting", "method": {"name": "r²SCAN", "program": "dft", "known_error": "Its classing of a given order agreed with a second analysis for all 137 antiferromagnets in our tests, so it is as sure as the calculated order and structure."}, "notes": ["The values leave out spin–orbit coupling.", "The remaining notes are on the crystal's structure and ground state.", "r²SCAN can choose the wrong magnetic order, or give one to a crystal that really has none."], "caution": "The crystal's structure or ground state is in some doubt; see the notes after the results.", "values": {"is_altermagnet": false, "largest_spin_moment_within_a_sphere_μB": 0.25}, "structure": {"cell": {"a": 11.335, "b": 5.207, "c": 6.585, "beta": 118.05}, "sites": [["Tl", "4i", 0.1845, 0, 0.7053], ["Ag", "2a", 0, 0, 0], ["C", "4i", 0.4897, 0, 0.7725], ["O", "4i", 0.3873, 0, 0.1639], ["O", "8j", 0.0803, 0.2893, 0.2638]], "relaxed_in": "r²SCAN", "starting_structure": "a calculated one from the Alexandria database"}, "ground_state": {"method": "r²SCAN", "program": "dft", "energy_above_hull_meV_per_atom": 26, "magnetic_order": "antiferromagnetic"}, "notes_on_the_results": {"notes": ["In the calculated order, spins are opposed in all of the Ag–Ag pairs at 5.21 Å and in half at 6.24 Å. The real crystal's pattern can be another.", "It isn't an altermagnet, since a translation takes one spin's atoms to the other's, which makes the two spins' bands the same at every k-point. None of the orders that were searched is one.", "The remaining notes are on the crystal's structure and ground state.", "In r²SCAN, a gap as narrow as this crystal's is often half the real one, or less."]}}